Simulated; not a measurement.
{"formula": "RuIr5B4", "space_group": "C2/m", "property": "Bader charges", "method": {"name": "r²SCAN, with Bader's analysis of the density", "program": "our DFT code", "known_error": "In our tests on over 100 crystals, our DFT code's and VASP's mean charges of an element differed by 0.01 e in the median, and by about 0.3 e at most, in perchlorates, where our DFT code's match a calculation with all the electrons."}, "notes": ["Sites are numbered by element in the order of the structure's list, and are given only where an element's atoms differ by 0.05 e or more.", "A Bader charge is not an oxidation state: in a salt it's usually smaller, and in an alloy it also counts how the atoms share the space.", "Our own script averages the atoms' charges, and gives any maximum of the density on a bond between two like atoms of a non-metal or metalloid to those atoms.", "Electrons between the atoms, as in an electride, count as an atom's unless the density has a maximum there.", "The values leave out spin–orbit coupling."], "values": {"mean_charges_e": {"Ru": 0.2, "Ir": -0.25, "B": 0.26}, "charges_of_unlike_sites_e": {"Ir1": -0.18, "Ir2": -0.25, "Ir3": -0.28, "B1": 0.3, "B2": 0.22}, "mean_basin_volumes_Å3": {"Ru": 12.8, "Ir": 15.7, "B": 6.1}}, "structure": {"cell": {"a": 15.477, "b": 2.806, "c": 5.741, "beta": 111.49}, "sites": [["Ru", "2a", 0, 0, 0], ["Ir", "2c", 0, 0, 0.5], ["Ir", "4i", 0.3291, 0, 0.3274], ["Ir", "4i", 0.3296, 0, 0.8331], ["B", "4i", 0.123, 0, 0.3713], ["B", "4i", 0.4342, 0, 0.1827]], "relaxed_in": "r²SCAN", "starting_structure": "a calculated one from the Alexandria database"}, "ground_state": {"method": "r²SCAN", "program": "our DFT code", "energy_above_hull_meV_per_atom": 0, "magnetic_order": "none"}, "run_times": {"this_property": ["Our DFT code, r²SCAN single point with Bader charges (10 atoms, 784 k-points): 24 s on 16 vCPUs (AMD EPYC)."]}}